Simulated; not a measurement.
{"formula": "Ca2ZnHfS5", "space_group": "Cmc2_1", "property": "effective masses", "method": {"name": "r²SCAN without spin–orbit coupling or phonons, as the bare bands' conductivity masses, averaged over each edge's carriers at 300 K", "program": "The DFT code and BoltzTraP2 26.3.1", "known_error": "In our tests against HSE06 with spin–orbit coupling, r²SCAN's mean masses were 8% off for the electrons of 12 semiconductors and 13% off for the holes of nine, which were mostly too light."}, "notes": ["A carrier's mass is the harmonic mean over directions.", "The distance to the next band is the least at one k-point, among the states within 0.1 eV of the edge.", "Coordinates of k are in the reciprocal axes of the conventional cell.", "The remaining notes are on the crystal's structure and ground state.", "The gap in r²SCAN is typically 20 to 30% too narrow, by our tests."], "values": {"electron_mass_mₑ": 0.53, "electron_masses_by_direction_mₑ": {"along a": 0.21, "along c": 1.3, "along b": 4.8}, "electron_density_of_states_mass_mₑ": 0.97, "effective_density_of_conduction_states_at_300_K_per_cm3": 2.4e+19, "conduction_bottom_at": "zone-boundary point k = (0, 1, 0)", "distance_to_the_next_conduction_band_eV": 0.2, "hole_mass_mₑ": 0.64, "hole_masses_by_direction_mₑ": {"along c": 0.35, "along a": 0.97, "along b": 1.4}, "hole_density_of_states_mass_mₑ": 0.72, "effective_density_of_valence_states_at_300_K_per_cm3": 1.5e+19, "valence_top_at": "Γ", "distance_to_the_next_valence_band_eV": 0.11}, "structure": {"cell": {"a": 3.786, "b": 16.506, "c": 12.327}, "sites": [["Ca", "4a", 0, 0.0935, 0], ["Ca", "4a", 0, 0.1255, 0.3484], ["Zn", "4a", 0, 0.4407, 0.222], ["Hf", "4a", 0, 0.2172, 0.6355], ["S", "4a", 0, 0.0617, 0.6134], ["S", "4a", 0, 0.2751, 0.9922], ["S", "4a", 0, 0.2958, 0.274], ["S", "4a", 0, 0.3663, 0.6622], ["S", "4a", 0, 0.4998, 0.3865]], "relaxed_in": "r²SCAN", "starting_structure": "a calculated one from the Alexandria database"}, "ground_state": {"method": "r²SCAN", "program": "dft", "energy_above_hull_meV_per_atom": 62, "magnetic_order": "none"}, "run_times": {"this_property": ["r²SCAN single point with band energies, 6 runs (18 atoms, 24 k-points): from 12 s (bands at 34 k-points) to 47 s (bands at 320 k-points) on 16 vCPUs (AMD EPYC), summing to 3.2 min.", "BoltzTraP2, band interpolation and Boltzmann transport (18 atoms, 6 bands, 491 irreducible k-points): 12 s on 4 vCPUs (AMD EPYC).", "Together these used 52 vCPU-minutes."]}}